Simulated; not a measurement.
{"formula": "MnVO4", "space_group": "Cmcm", "property": "magnetic ground state among collinear orders", "method": {"name": "r²SCAN+U (U = 1.7 eV on Mn and 1 eV on V)", "program": "dft", "known_error": "On oxides and halides with a U in our tests, it told rightly whether a magnet has a net moment or is an antiferromagnet in 158 of 184, missed measured ordered moments by 0.3 μB on average, and gave an order to 10 of 11 that really have none. Its competing phases and elements may have used any of our builds. Put on one zero, their energies agreed within 0.13 meV per atom in nine of ten, but about one magnetic run in fifty ended in another state."}, "notes": ["The moments are spins alone, and a site's is that within a sphere whose radius is about 0.4 of its atom's shortest bond.", "A label such as O1 counts that element's sites, in the structure's order.", "In our tests on oxides, the gap in r²SCAN with a U missed measured ones by 0.5 eV on average, and was about as often too wide as too narrow."], "caution": "Some of these results are doubtful; see the notes after them.", "values": {"magnetic_order": "antiferromagnetic", "kind_of_order_is_decided_in_this_method": true, "net_moment_μB_per_formula_unit": 0.0, "site_moments_μB": {"Mn": [3.28, -3.28], "O1": [0.04, -0.04]}, "list_of_orders": [{"order": "the ground state's order (spins opposed in none of the Mn–Mn pairs at 3.17 Å and all at 4.93 Å)", "energy_meV_per_magnetic_atom": -7.6}, {"order": "spins opposed in none of the Mn–Mn pairs at 3.17 Å and half at 4.93 Å", "energy_meV_per_magnetic_atom": -4.2}, {"order": "parallel spins", "energy_meV_per_magnetic_atom": 0}, {"order": "spins opposed in half of the Mn–Mn pairs at 3.17 Å and all at 4.93 Å", "energy_meV_per_magnetic_atom": 1.7}, {"order": "spins opposed in all of the Mn–Mn pairs at 3.17 Å and all at 4.93 Å", "energy_meV_per_magnetic_atom": 11.6}]}, "structure": {"cell": {"a": 5.591, "b": 8.122, "c": 6.339}, "sites": [["Mn", "4a", 0, 0, 0], ["V", "4c", 0, 0.3521, 0.25], ["O", "8f", 0, 0.2286, 0.0365], ["O", "8g", 0.2425, 0.9739, 0.25]], "relaxed_in": "r²SCAN+U (U = 1.7 eV on Mn and 1 eV on V)", "starting_structure": "a calculated one from the Materials Project"}, "ground_state": {"method": "r²SCAN+U", "program": "dft", "energy_above_hull_meV_per_atom": 19}, "notes_on_the_results": {"notes": ["By their coarse meshes of k-points, the list's energies can be several meV off.", "Another structure of this formula, one from the Materials Project in space group Imma, lies 13 meV per atom below the crystal.", "Spins are parallel out to 3.17 Å, and opposed in all of the Mn–Mn pairs at 4.93 Å and in none at 5.59 Å. The spins form alternating (010) layers, 4.1 Å apart.", "This is the lowest state found from nine collinear starts. The list's distances and energies, per Mn, are from rougher runs with fewer k-points, on the structure relaxed from parallel spins. With the full k-points, and relaxed only where that promised a gain, this state lies 7.6 meV per Mn below parallel spins. Relaxing this order promised next to no gain, so its structure is the one to which the parallel start relaxed. The list leaves out further states, from +4.7 up.", "The electrons with a U may settle in several states, and this is the lowest that a search found in this cell."]}}